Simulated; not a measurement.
{"formula": "HoPO4", "space_group": "I4_1/amd", "property": "the electronic and static permittivities, Born charges and optical vibrations at Γ", "method": {"name": "the dielectric response, starting from the crystal as relaxed in r²SCAN+D4", "program": "our DFT code", "run_in": "r²SCAN+D4", "as_run": ["Our DFT code calculated the response to a field by perturbation theory in r²SCAN, and the vibrations at Γ from displacements in r²SCAN+D4, for the relaxed crystal."], "by_quantity": ["birefringence: r²SCAN, of the electrons alone, at long wavelengths; in size", "electronic permittivity: r²SCAN", "refractive index: r²SCAN, of the electrons alone, at long wavelengths"], "in_general": "Perturbation theory gives the electronic permittivity and, except in most magnets, the Born charges. Where it can't take the ground state's functional, another stands in. Harmonic vibrations give the ions' part. Against measurements, r²SCAN's electronic permittivity was typically 5% off (HSE06's 2%), at worst 31% high or 66% low, and the top frequency 3%. Across 120 crystals, r²SCAN's static permittivity was typically 4% off below 20, and 21% above. Our DFT code gives the electrons' response and force constants. A repeat uses VASP. Our own scripts take slopes where runs give only forces or Berry phases, impose symmetry and sum rules, find the modes, and apply Gonze and Lee's formulas.", "caveats": ["Our PAW files hold the 4f electrons of Ho in the core, as those of a trivalent ion, so its 4f moments and levels are left out unless a method treats that shell by name."]}, "notes": ["Our DFT code calculated the response to a field by perturbation theory in r²SCAN, and the vibrations at Γ from displacements in r²SCAN+D4, for the relaxed crystal."], "structure": {"origin_choice": 2, "cell": {"a": 6.842, "c": 5.984}, "sites": [["Ho", "4a", 0, 0.75, 0.125], ["P", "4b", 0, 0.25, 0.375], ["O", "16h", 0, 0.0742, 0.2145]], "relaxed_in": "r²SCAN+D4", "starting_structure": "a measured one from the Crystallography Open Database"}, "values": {"electronic_permittivity": "3.13 (in r²SCAN)", "static_permittivity": 8.3, "refractive_index": "1.769 (in r²SCAN)", "birefringence": "0.095 (in r²SCAN)", "lowest_optical_vibration_at_Γ_in_cm⁻¹": 114, "highest_vibration_at_Γ_without_the_longitudinal_shift_in_cm⁻¹": 1068, "highest_vibration_at_Γ_with_the_longitudinal_shift_in_cm⁻¹": 1194}, "notes_on_the_results": {"notes": ["Electronic permittivity ε∞, with the ions held: 3.02 in the plane of a and b and 3.36 along c, with a mean of 3.13. Well below the gap and above the vibrations, the mean gives a refractive index of 1.769, and the birefringence is 0.095, with the higher index for a field along c.", "Born charges in e, as means over directions: Ho +3.93, P +3.74 (principal values +3.41, +3.41 and +4.39), O −1.92 (principal values −2.91, −1.80 and −1.05).", "Static permittivity, with the ions free and the cell held: 7.96 in the plane of a and b and 9.11 along c, with a mean of 8.35. Of the 5.22 that the ions add to the mean, 2.44 comes from the vibration at 205 cm⁻¹ (kinetic energy 49% O, 34% Ho and 16% P), 1.53 from that at 272 cm⁻¹ (54% O, 35% Ho and 10% P) and 0.52 from that at 997 cm⁻¹ (59% O and 41% P). The polar vibrations' mean frequency, weighted by what each adds and taken over inverse squares, is 252 cm⁻¹.", "Optical vibrations at Γ, without the longitudinal shift, run from 114 to 1068 cm⁻¹, and number 33. The lowest one's kinetic energy is 100% O, and the highest one's 61% O and 39% P. With the field that a long polar wave brings, the highest frequency in any direction is 1194 cm⁻¹, and that vibration's kinetic energy is 53% O and 47% P."]}, "run_times": {"this_calculation": ["Our DFT code, r²SCAN+D4 finite-difference Γ-point phonons with their ground state (12 atoms, 4×4×4 k-mesh): 19 s on 16 vCPUs (AMD EPYC).", "Our DFT code, r²SCAN DFPT permittivity and Born charges with their ground state (12 atoms, 4×4×4 k-mesh): 2.0 min on 4 vCPUs (Intel Xeon).", "Together these used 13 vCPU-minutes."]}}